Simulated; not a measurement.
{"formula": "PbVO2(SeO3)F", "space_group": "Pbca", "property": "the gap in a hybrid made for molecules, with unscreened exchange at long range", "method": {"name": "a long-range corrected hybrid, starting from the crystal as relaxed in r²SCAN", "program": "dft", "settings": {"hybrid": "LC-wPBE"}, "run_in": "LC-ωPBE", "as_run": ["The DFT code calculated the crystal as relaxed in r²SCAN, with no atom moved, in LC-ωPBE, which has no exact exchange at short range and 100% at long range, on PBE."], "in_general": "CAM-B3LYP (Yanai et al., 2004) and LC-ωPBE (Vydrov and Scuseria, 2006) lack a crystal's screening. Spin–orbit coupling and zero-point motion are left out. Allowing for those, in our tests CAM-B3LYP's gaps were 1 to 3 eV too wide in semiconductors and main-group oxides, and LC-ωPBE's 4 to 5, reaching 5 and 7 with partly filled d shells. CAM-B3LYP was within about 1 eV in alkali halides and alkaline-earth fluorides. The DFT code gives the levels and the moments. Our own scripts find the band edges, taking levels between the k-mesh's points from a like hybrid of shorter range.", "caveats": ["Spin–orbit coupling, which is left out, may narrow this gap. In our tests on 186 insulators with lead, pooled over methods from PBE and r²SCAN to hybrids and G₀W₀, it took 0.3 eV off the gap in the median, and up to 1.4."]}, "notes": ["The DFT code calculated the crystal as relaxed in r²SCAN, with no atom moved, in LC-ωPBE, which has no exact exchange at short range and 100% at long range, on PBE."], "structure": {"cell": {"a": 8.159, "b": 12.974, "c": 9.848}, "sites": [["Pb", "8c", 0.1463, 0.1744, 0.2387], ["V", "8c", 0.0821, 0.5969, 0.9492], ["Se", "8c", 0.1733, 0.5884, 0.5517], ["O", "8c", 0.0463, 0.016, 0.3732], ["O", "8c", 0.1323, 0.6074, 0.3873], ["O", "8c", 0.139, 0.1515, 0.5669], ["O", "8c", 0.1766, 0.6676, 0.8386], ["O", "8c", 0.2313, 0.0409, 0.055], ["F", "8c", 0.0974, 0.7011, 0.0999]], "relaxed_in": "r²SCAN", "starting_structure": "a measured one from the Crystallography Open Database"}, "values": {"band_gap_by_LC-ωPBE_in_eV": 9.3}, "notes_on_the_results": {"notes": ["Band gap (LC-ωPBE): 9.30 eV, direct, at Γ. Spin–orbit coupling, which is left out, may narrow this gap. In our tests on 186 insulators with lead, pooled over methods from PBE and r²SCAN to hybrids and G₀W₀, it took 0.3 eV off the gap in the median, and up to 1.4. r²SCAN's own gap is 3.01 eV, and direct."]}, "run_times": {"this_calculation": ["LC-ωPBE single point (72 atoms, 4 k-points): 2.4 min on 32 vCPUs (AMD EPYC).", "The DFT code, double-range-separated hybrid single point with band energies (72 atoms, 4 k-points, bands at 7 k-points): 11 min on 32 vCPUs (Intel Xeon).", "Together these used 7.0 vCPU-hours."]}}